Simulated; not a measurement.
{"series": "Rh(hfac)(CO)2* → Rh(hfac)(CO)* + CO* (hfac is hexafluoroacetylacetonate, C5HO2F6) on Rh(111)", "what_changes": "the layer that covers the face", "about": "These values are gathered from the members' own records, and the series may have further members that aren't given here. A pair of members is compared in the methods that have both. The methods disagree on it if two put it in opposite orders, each by more than any stated margin, and it's otherwise too close to tell if one is within that margin. Signs are counted likewise. A percentage is null where the mean size is within the margin. Agreement between methods doesn't show that they're right.", "quantities": [{"quantity": "the top above the free molecule, in eV", "methods_and_checks": ["Plane-wave PAW DFT. rev-vdW-DF2 made the structures and vibrations, from starts that learned potentials proposed, and r²SCAN+rVV10, optB88-vdW and RPBE are single points on those structures. optB88-vdW is close kin to rev-vdW-DF2, so their agreement shows little. RPBE has no dispersion, so it binds large fragments too weakly, to the slab and to each other. A star marks what is adsorbed. Energies are electronic, with no zero-point energy unless they say so. PET-MAD ran with D3 dispersion. A covered cell keeps its whole layer, and no barrier to getting through that is counted. Against 15 barriers of small molecules on Ru, Rh, Ir and NiAl, derived from measurements (three are those of functionals that match molecular beams, one of them RPBE), the mean absolute error was 0.41 eV (46% of the mean size) in rev-vdW-DF2, 0.50 (55%) in r²SCAN+rVV10, 0.35 (39%) in optB88-vdW and 0.16 (18%) in RPBE. On average rev-vdW-DF2 put the 7 from the gas 0.56 eV (77%) too low, the 5 splittings on the surface 0.29 eV (31%) too low and the 3 recombinations 0.28 eV (22%) too high. In rev-vdW-DF2, 29 differences between them of over 0.2 eV (0.87 on average) were 58% off, and 86% had the right sign. So rev-vdW-DF2 missed our pass mark (0.2 eV and 25%, with differences under 50% off and 85% right in sign). RPBE met it. Trends between faces are barely tested. No measured case had a halogen, a precursor or a large ligand, or was on Mo or a silicide. That check is of clean faces. Among spectators only two values were checked, water's binding among O on Ru and CO's barrier to burning among O on Rh (with 0.44 of a layer, against the measured 0.5), and the mean absolute error was 0.18 eV (20% of the mean size) in rev-vdW-DF2, 0.33 (37%) in r²SCAN+rVV10, 0.18 (21%) in optB88-vdW and 0.27 (30%) in RPBE. These are too few for a pass."], "members": [{"member": "none", "rev-vdW-DF2": -2.98, "r²SCAN+rVV10": -3.82, "optB88-vdW": -3.04, "RPBE": -0.14}, {"member": "hfac*, 1 in the cell, or 0.6 a nm² (hfac is hexafluoroacetylacetonate, C5HO2F6)", "rev-vdW-DF2": -2.81, "r²SCAN+rVV10": -3.59, "optB88-vdW": -2.96, "RPBE": 0.14}, {"member": "CH3*, 4 in the cell, or 2.5 a nm²", "note": "Its own record lists doubts.", "rev-vdW-DF2": -2.97, "r²SCAN+rVV10": -3.61, "optB88-vdW": -3.43, "RPBE": -0.33}, {"member": "C2H5*, 7 in the cell, or 4.5 a nm²", "rev-vdW-DF2": -2.2, "r²SCAN+rVV10": -2.89, "optB88-vdW": -2.22, "RPBE": 1.11}, {"member": "CO*, 9 in the cell, or 5.7 a nm²", "rev-vdW-DF2": -2.2, "r²SCAN+rVV10": -3.14, "optB88-vdW": -2.45, "RPBE": 1.48}, {"member": "NH*, 9 in the cell, or 5.7 a nm²", "rev-vdW-DF2": -2.44, "r²SCAN+rVV10": -3.01, "optB88-vdW": -2.58, "RPBE": -0.22}, {"member": "H*, 12 in the cell, or 7.6 a nm²", "note": "Its own record lists doubts.", "rev-vdW-DF2": -2.78, "r²SCAN+rVV10": -3.61, "optB88-vdW": -2.78, "RPBE": 0.4}, {"member": "O*, 12 in the cell, or 7.6 a nm²", "note": "Its own record lists doubts. ", "r²SCAN+rVV10": -2.01, "optB88-vdW": -1.52, "RPBE": 1.01}, {"member": "Si*, 16 in the cell, or 10.2 a nm²", "note": "Its own record lists doubts.", "rev-vdW-DF2": -1.79, "r²SCAN+rVV10": -2.41, "optB88-vdW": -1.91, "RPBE": -0.32}, {"member": "Al*, 18 in the cell, or 11.4 a nm²", "note": "Its own record lists doubts. ", "rev-vdW-DF2": -4.79, "r²SCAN+rVV10": -5.61, "optB88-vdW": -5.01, "RPBE": -2.69}, {"member": "Zn*, 25 in the cell, or 15.9 a nm²", "note": "Its own record lists doubts.", "rev-vdW-DF2": -0.06, "r²SCAN+rVV10": -0.47, "optB88-vdW": -0.31, "RPBE": 1.55}, {"member": "B*, 37 in the cell, or 23.5 a nm²", "note": "Its own record lists doubts. ", "rev-vdW-DF2": -2.87, "r²SCAN+rVV10": -3.14, "optB88-vdW": -2.88, "RPBE": -0.41}]}]}